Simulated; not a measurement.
{"formula": "LaCmCl6", "space_group": "P-6", "property": "band gap", "method": {"name": "HSE06, without phonons or spin–orbit coupling, but for the values that name the coupling", "program": "dft", "known_error": "We have no test on such magnets, and in our tests on four magnetic dioxides of actinides HSE06 missed the measured gap by 0.3 eV on average."}, "notes": ["Whether the gap is direct is judged in the zone of the magnetic cell, which is twice as large as the crystal's primitive cell and folds its bands.", "That is with the moments along c, and is only an estimate, since a magnet's band edges may be other states in the two methods.", "The remaining notes are on the crystal's structure and ground state.", "Nearly all the compounds of Cm from which the hull is built are copies of like elements' compounds, so a missing competing phase is likelier than usual.", "r²SCAN+rVV10 can choose the wrong magnetic order, or give one to a crystal that really has none."], "structure": {"cell": {"a": 7.408, "c": 4.284}, "sites": [["La", "1a", 0, 0, 0], ["Cm", "1d", "1/3", "2/3", 0.5], ["Cl", "3j", 0.0569, 0.424, 0], ["Cl", "3k", 0.284, 0.253, 0.5]], "relaxed_in": "r²SCAN+rVV10", "starting_structure": "a guess, made by putting other elements into another crystal's structure, with its cell estimated from like compounds, by learned potentials and a fit to DFT's volumes"}, "values": {"band_gap_eV": 5.63, "gap_type": "indirect, but nearly direct", "least_direct_gap_eV": 5.65, "band_gap_with_spin_orbit_eV": 5.28}, "ground_state": {"method": "r²SCAN+rVV10", "program": "dft", "energy_above_hull_meV_per_atom": 4, "band_gap_eV": 3.97, "band_gap_with_spin_orbit_eV": 3.62, "magnetic_order": "antiferromagnetic"}, "notes_on_the_results": {"notes": ["The gap with spin–orbit coupling is HSE06's, less the 0.35 eV that the coupling takes from the gap in r²SCAN+rVV10 on this structure."]}, "run_times": {"this_property": ["HSE06 single point with band energies (16 atoms, 16 k-points, bands at 5 k-points, spin-polarised): 4.7 min on 16 vCPUs (Intel Xeon)."]}}